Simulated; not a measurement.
{"formula": "Tl2Ce2TiS6", "space_group": "C2/m", "property": "effective masses", "method": {"name": "r²SCAN+rVV10 without spin–orbit coupling or phonons, as the bare bands' conductivity masses, averaged over each edge's carriers at 300 K", "program": "The DFT code and BoltzTraP2 26.3.1"}, "notes": ["A carrier's mass is the harmonic mean over directions.", "The distance to the next band is the least at one k-point, among the states within 0.1 eV of the edge.", "Spin–orbit coupling on its heavy atoms can change the masses markedly.", "The moments are held in their order, which a real crystal may have lost at 300 K. Another order, even of nearly the same energy, can halve or double a heavy mass.", "Values are capped at 50 mₑ. A heavier mass is only rough, and the interpolation's noise can make it far too light.", "Coordinates of k are in the reciprocal axes of the conventional cell.", "The remaining notes are on the crystal's structure and ground state.", "r²SCAN leaves the 4f electron of trivalent Ce at the Fermi level, which can make an insulator a metal. A partly filled 4f shell has several states in r²SCAN, and a calculation can end in one that is up to 0.1 eV per atom above the lowest.", "Beside the open 4f shell of trivalent Ce, Eu or Yb, the gap in r²SCAN+rVV10 usually opens at the 4f levels, and was 4 to 8 times too narrow in our tests on five oxides.", "r²SCAN+rVV10 can choose the wrong magnetic order, or give one to a crystal that really has none."], "caution": "Some of these results are doubtful; see the notes after them.", "values": {"electron_mass_mₑ": 3.3, "electron_masses_by_direction_mₑ": {"along c": 1.9, "along b": 4.2, "normal to the bc plane": 7.2}, "electron_density_of_states_mass_mₑ": 6.7, "effective_density_of_conduction_states_at_300_K_per_cm3": 4.3e+20, "conduction_bottom_at": "zone-boundary point k = (0, 1, 0)", "distance_to_the_next_conduction_band_of_its_spin_eV": 0.02, "hole_mass_mₑ": "over 50", "hole_masses_by_direction_mₑ": {"at 4° from [101]": "over 50", "at 10° from [10−1]": "over 50", "along b": "over 50"}, "hole_density_of_states_mass_mₑ": 31, "effective_density_of_valence_states_at_300_K_per_cm3": 4.4e+21, "valence_top_at": "zone-boundary point k = (0, 1, 0.5)", "distance_to_the_next_valence_band_of_its_spin_eV": 1.02}, "structure": {"cell": {"a": 6.938, "b": 11.842, "c": 7.644, "beta": 107.84}, "sites": [["Tl", "4g", 0, 0.1723, 0], ["Ce", "4h", 0, 0.334, 0.5], ["Ti", "2c", 0, 0, 0.5], ["S", "4i", 0.2222, 0, 0.2989], ["S", "8j", 0.2156, 0.1478, 0.6954]], "relaxed_in": "r²SCAN+rVV10", "starting_structure": "a calculated one from the Alexandria database"}, "ground_state": {"method": "r²SCAN+rVV10", "program": "dft", "energy_above_hull_meV_per_atom": 85, "magnetic_order": "antiferromagnetic", "kind_of_order_is_decided_in_this_method": false}, "notes_on_the_results": {"notes": ["Holes, whose edge lies at the zone-boundary point k = (0, 1, 0.5): 240 mₑ at 4° from [101], 400 at 10° from [10−1] and 450 along b, with a harmonic mean of 340. Their density-of-states mass, with all bands and valleys, is 31.2 mₑ. At the edge's own wavevector, the next band of its spin lies 1.46 eV lower. Among the states within 0.1 eV of the edge, that vertical distance falls to about 1.02 eV.", "HSE06 puts the conduction bottom near k = (0.23, 1, −0.5), so the electrons' masses may differ from these.", "HSE06 puts the valence top at zone-boundary point k = (0, 0, 0.5), so the holes' masses may differ from these.", "The gap of these bands, 0.12 eV, is well under HSE06's, 1.61, so their edges may be other states than the real ones, or have other shapes.", "The conduction band may be cerium's 4f, which r²SCAN misplaces.", "The remaining notes are on the crystal's structure and ground state.", "The magnetic order is undecided, since the states that were compared may fill their orbitals differently."], "on_the_method": {"known_error": "We have no test on magnets or on bands as narrow as its electrons' and holes', whose masses depend strongly on the functional, and whose real carriers often hop as small polarons."}}, "run_times": {"this_property": ["r²SCAN+rVV10 single point with band energies, 5 runs (11 atoms, 192 k-points, spin-polarised): from 2.8 min (bands at 268 k-points) to 4.8 min (bands at 320 k-points) on 16 vCPUs, summing to 19 min.", "BoltzTraP2, band interpolation and Boltzmann transport (11 atoms, 8 bands, 580 irreducible k-points): 8 s on 4 vCPUs (AMD EPYC).", "Together these used 5.0 vCPU-hours."]}}